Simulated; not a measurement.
{"material": "amorphous Al₀.₆Ti₀.₄O₁.₇ on monolayer MoTe₂", "family": "amorphous insulators on monolayer channels", "design": {"channel": "MoTe2", "host": "Al", "guest": "Ti", "share": 0.4, "nitrogen": 0}, "what": "one periodic stack of amorphous Al₀.₆Ti₀.₄O₁.₇ and monolayer MoTe₂, with two interfaces", "formula": "Al34Mo12Ti23H8O101Te24", "method": "A stack is periodic, with one perfect trigonal prismatic sheet of 12 formula units between the two faces of a film of the insulator. The film was melted and quenched alone by the learned potential PET-MAD, with every mass set to 25 u, and four hydrogens on each face, which extra anions balance (two H₂O in an oxide). Restraints kept it within 21 Å, the anions apart, and each hydrogen on an anion near its face. That potential, with D3's dispersion, laid the sheet on the film and set the stack's height. Then r²SCAN+rVV10 relaxed its atoms for up to about eight steps at Γ, and r²SCAN at one other k-point lined up the sheet and the film's middle by the potentials at their atoms. The insulator's edges are medians over 6 cells of the glass alone, which PET-MAD quenched and r²SCAN relaxed. They are from PBE0 with 1/ε∞ of exact exchange, in one snapshot of PET-MAD's zero-point and 300 K vibrations. The sheet is cut from the 2H crystal, as r²SCAN+rVV10 relaxes that. Its edges are the free sheet's in HSE06, each moved as spin–orbit coupling moves r²SCAN's. The code is our DFT code, but for the crystal, the spin–orbit shifts and the glass's ε∞, which are VASP's.", "check_against_measurements": {"summary": "This method failed its check, against 20 barriers for holes by photoemission on MoS₂ and WS₂ of one or more layers. A change of insulator was 1.31 eV off (root mean square), where 0.5 was allowed and predicting no change gives 1.28. The values were 1.0 eV off, and the worst, one each of TiO₂ and ZnO, 2.5 eV. Three changes of channel on silica were 0.95 eV off, against 0.57. Six conduction edges by internal photoemission were from 0.4 eV too low to 1.4 eV too high. These figures are from before hydrogen was tethered to the anions in the melt. The channel's gap, which the barrier for electrons subtracts, is unchecked, as are the density, the permittivity and the bonds.", "properties": {}}, "caveats": ["The barriers rest on the dipoles of the film's faces, which the potential and the assumed amount of hydrogen set, and the standard errors leave that out. The potential feels no long-range field, and nothing keeps a film unpolarised. So a stack's barriers are for the film's middle, between faces whose own can differ by 2 eV. An insulator that is grown on a sheet may meet it quite differently, and its screening of the sheet's gap isn't included.", "A stack has a gap if r²SCAN gives it over 0.3 eV at its one k-point. The others are averaged in, and the mean is unsound if they are the majority.", "By our own rule, a cell is partly crystallised if its cations' strongest Bragg peak is over half a perfect crystal's. Glassy ones have 0.15 to 0.4 of it, and some lie between.", "The hybrid's gaps of these glasses can miss those of real films by about 2 eV either way. Silica's is 9.9 eV against a measured 8.9 (Afanas'ev and Stesmans, 2000).", "The quick quench leaves defects in some films, such as molecules of water, or silicon with under four anions."], "this_stack": {"electron_barrier_ev": 1.409, "hole_barrier_ev": 3.071, "r2scan_gap_at_one_k_point_ev": 1.522}, "mean_of_all_stacks": {"electron_barrier_ev": 0.632, "hole_barrier_ev": 3.848, "percent_with_a_gap": 100.0}, "partly_crystallised": false, "strongest_bragg_peak_of_the_cations": 0.155, "closest_pair_across_without_hydrogen": {"atoms": "Te–O", "angstrom": 3.17}, "hydrogens_on_no_anion": 0, "oxygens_with_two_or_more_hydrogens": 2, "quench_ps": 14.4, "structure_from_learned_potential": {"lattice_angstrom": [[12.271, 0.0, 0.0], [-6.135, 10.627, 0.0], [0.0, 0.0, 26.14]], "sites_fractional": [["Mo", 0.1722, 0.6404, 0.0719], ["Te", 0.839, 0.3061, 0.0025], ["Te", 0.8376, 0.3058, 0.1407], ["Mo", 0.338, 0.9732, 0.0708], ["Te", 0.0053, 0.6392, 0.0028], ["Te", 0.0052, 0.6406, 0.1401], ["Mo", 0.1711, 0.139, 0.0706], ["Te", 0.837, 0.8059, 0.0021], ["Te", 0.8369, 0.8048, 0.1403], ["Mo", 0.3386, 0.4724, 0.0716], ["Te", 0.0018, 0.1387, 0.0042], ["Te", 0.0049, 0.1386, 0.1401], ["Mo", 0.5046, 0.806, 0.0707], ["Te", 0.1717, 0.4726, 0.004], ["Te", 0.1726, 0.4735, 0.1405], ["Mo", 0.5048, 0.3057, 0.0706], ["Te", 0.1705, 0.9721, 0.0019], ["Te", 0.1708, 0.9728, 0.1394], ["Mo", 0.6714, 0.6393, 0.0707], ["Te", 0.3379, 0.3064, 0.0019], ["Te", 0.3377, 0.3044, 0.1386], ["Mo", 0.8361, 0.9709, 0.0718], ["Te", 0.5033, 0.6377, 0.0022], ["Te", 0.5051, 0.64, 0.1396], ["Mo", 0.6716, 0.1399, 0.0713], ["Te", 0.3375, 0.8056, 0.0023], ["Te", 0.3393, 0.8076, 0.1398], ["Mo", 0.84, 0.4725, 0.0716], ["Te", 0.5052, 0.139, 0.0019], ["Te", 0.5041, 0.1398, 0.1395], ["Mo", 0.0035, 0.806, 0.0711], ["Te", 0.6739, 0.4719, 0.003], ["Te", 0.6723, 0.4722, 0.1388], ["Mo", 0.0044, 0.3066, 0.0724], ["Te", 0.6712, 0.9729, 0.0023], ["Te", 0.67, 0.9721, 0.1398], ["O", 0.1596, 0.6835, 0.4266], ["O", 0.5369, 0.2784, 0.7441], ["O", 0.9695, 0.3902, 0.6676], ["Ti", 0.3644, 0.4919, 0.7801], ["O", 0.4615, 0.5897, 0.8297], ["Ti", 0.8036, 0.4265, 0.4433], ["Al", 0.3843, 0.7179, 0.3483], ["Al", 0.6646, 0.7799, 0.3275], ["Ti", 0.7334, 0.5894, 0.6117], ["Ti", 0.2787, 0.2912, 0.4906], ["O", 0.1659, 0.7241, 0.7846], ["O", 0.6431, 0.6986, 0.3907], ["O", 0.8057, 0.2872, 0.5626], ["Al", 0.6764, 0.54, 0.505], ["O", 0.6258, 0.0257, 0.5195], ["O", 0.1825, 0.3013, 0.3679], ["O", 0.7564, 0.9559, 0.3472], ["O", 0.3001, 0.15, 0.342], ["O", 0.6484, 0.6769, 0.4986], ["Al", 0.0367, 0.2124, 0.5474], ["Al", 0.7616, 0.175, 0.513], ["Al", 0.3029, 0.6998, 0.4625], ["O", 0.9743, 0.2707, 0.8049], ["O", 0.3588, 0.5864, 0.7175], ["O", 0.8968, 0.6506, 0.2641], ["Al", 0.2636, 0.4766, 0.3874], ["O", 0.6542, 0.128, 0.3489], ["Al", 0.6666, 0.2538, 0.7387], ["O", 0.3286, 0.5558, 0.3243], ["Ti", 0.1556, 0.6947, 0.6272], ["O", 0.0997, 0.8184, 0.5084], ["O", 0.9276, 0.4914, 0.4008], ["O", 0.8029, 0.4731, 0.6217], ["O", 0.6565, 0.3595, 0.3982], ["O", 0.7254, 0.2021, 0.7875], ["O", 0.2953, 0.1937, 0.7364], ["O", 0.3586, 0.2877, 0.6287], ["Ti", 0.6391, 0.4552, 0.7423], ["O", 0.0898, 0.7882, 0.6621], ["Ti", 0.5733, 0.8947, 0.4783], ["O", 0.2356, 0.0754, 0.8148], ["O", 0.4839, 0.1042, 0.8052], ["O", 0.9035, 0.8433, 0.3939], ["O", 0.5742, 0.6548, 0.285], ["O", 0.9538, 0.099, 0.4123], ["O", 0.4472, 0.5339, 0.6342], ["O", 0.1969, 0.3641, 0.6657], ["Al", 0.6273, 0.9786, 0.355], ["O", 0.533, 0.9601, 0.8446], ["O", 0.0779, 0.3647, 0.5713], ["O", 0.7683, 0.4164, 0.7233], ["O", 0.1036, 0.2256, 0.8847], ["O", 0.6429, 0.2871, 0.8755], ["Al", 0.393, 0.1775, 0.7868], ["O", 0.0005, 0.8787, 0.5927], ["Al", 0.1433, 0.5226, 0.5579], ["Al", 0.0503, 0.9159, 0.658], ["Ti", 0.9113, 0.9686, 0.3526], ["O", 0.6313, 0.7921, 0.8927], ["O", 0.2385, 0.5866, 0.6143], ["O", 0.2751, 0.3267, 0.2676], ["Al", 0.049, 0.3279, 0.6378], ["O", 0.3297, 0.4389, 0.4412], ["Al", 0.8252, 0.3784, 0.6665], ["Al", 0.745, 0.8431, 0.6558], ["Al", 0.4578, 0.9552, 0.7805], ["O", 0.0387, 0.5764, 0.5817], ["O", 0.9808, 0.0538, 0.8082], ["O", 0.1097, 0.2705, 0.4825], ["O", 0.4849, 0.4439, 0.3489], ["O", 0.6177, 0.7575, 0.7022], ["Al", 0.9283, 0.0728, 0.6762], ["Al", 0.392, 0.9406, 0.4116], ["O", 0.2529, 0.3414, 0.8078], ["Al", 0.8789, 0.0178, 0.4704], ["O", 0.6009, 0.4913, 0.5717], ["O", 0.4634, 0.1098, 0.4131], ["O", 0.351, 0.6435, 0.409], ["O", 0.7205, 0.9059, 0.4556], ["O", 0.3049, 0.0416, 0.5521], ["O", 0.7037, 0.2107, 0.6786], ["O", 0.2219, 0.7042, 0.6952], ["O", 0.3325, 0.943, 0.7405], ["Al", 0.1628, 0.7887, 0.3797], ["O", 0.4572, 0.7271, 0.4934], ["O", 0.9029, 0.8935, 0.4916], ["Al", 0.4364, 0.417, 0.5841], ["Ti", 0.6374, 0.1498, 0.8455], ["Al", 0.3061, 0.5244, 0.6549], ["O", 0.492, 0.4478, 0.2334], ["Al", 0.5693, 0.6362, 0.8794], ["O", 0.7777, 0.6052, 0.4454], ["Al", 0.0614, 0.5239, 0.4424], ["O", 0.5395, 0.9382, 0.4138], ["O", 0.9455, 0.4639, 0.4927], ["Al", 0.0681, 0.263, 0.4187], ["O", 0.5431, 0.4713, 0.4592], ["O", 0.8831, 0.1286, 0.515], ["O", 0.0741, 0.1398, 0.7124], ["O", 0.1034, 0.4452, 0.8895], ["Ti", 0.2616, 0.895, 0.5277], ["Ti", 0.4462, 0.5043, 0.2933], ["O", 0.4268, 0.7877, 0.7752], ["O", 0.4437, 0.3015, 0.8359], ["O", 0.4887, 0.4814, 0.7407], ["O", 0.7024, 0.9057, 0.7942], ["O", 0.8262, 0.8226, 0.3066], ["Al", 0.3164, 0.1052, 0.4035], ["O", 0.3821, 0.4842, 0.5354], ["O", 0.8359, 0.6399, 0.5494], ["Al", 0.8883, 0.7289, 0.3344], ["Ti", 0.2024, 0.2053, 0.3203], ["O", 0.2408, 0.9399, 0.4092], ["O", 0.3615, 0.8675, 0.476], ["O", 0.5757, 0.9779, 0.7284], ["O", 0.5369, 0.8234, 0.327], ["Al", 0.2759, 0.155, 0.581], ["O", 0.2639, 0.8094, 0.5846], ["Ti", 0.9578, 0.8088, 0.5342], ["Ti", 0.2316, 0.219, 0.6787], ["O", 0.844, 0.1052, 0.7261], ["O", 0.1017, 0.4221, 0.4086], ["O", 0.6837, 0.4969, 0.806], ["Ti", 0.862, 0.0993, 0.798], ["O", 0.766, 0.0836, 0.8617], ["O", 0.7524, 0.5817, 0.3453], ["Ti", 0.2647, 0.6647, 0.7574], ["O", 0.9049, 0.9168, 0.6752], ["Ti", 0.8548, 0.4496, 0.5536], ["Al", 0.6015, 0.4043, 0.86], ["Ti", 0.757, 0.7529, 0.4432], ["Ti", 0.1755, 0.827, 0.731], ["Al", 0.5428, 0.5918, 0.6888], ["O", 0.1921, 0.5696, 0.4966], ["O", 0.7417, 0.2394, 0.4522], ["Al", 0.6266, 0.1998, 0.3999], ["Al", 0.5824, 0.8409, 0.7486], ["Al", 0.6503, 0.9179, 0.8562], ["O", 0.0906, 0.924, 0.732], ["O", 0.7241, 0.4225, 0.5103], ["Ti", 0.4614, 0.568, 0.4794], ["O", 0.9816, 0.1678, 0.621], ["O", 0.1589, 0.1759, 0.5504], ["O", 0.2137, 0.5196, 0.7948], ["Ti", 0.121, 0.367, 0.8327], ["O", 0.1823, 0.0699, 0.6411], ["O", 0.3886, 0.2852, 0.5382], ["O", 0.268, 0.1785, 0.4466], ["O", 0.6739, 0.5629, 0.6827], ["O", 0.0452, 0.0725, 0.3127], ["Al", 0.7063, 0.0709, 0.6891], ["O", 0.0408, 0.7561, 0.3401], ["O", 0.3224, 0.822, 0.3581], ["Ti", 0.6273, 0.4985, 0.389], ["Ti", 0.122, 0.0651, 0.7709], ["O", 0.5959, 0.5184, 0.8983], ["O", 0.7219, 0.7296, 0.6124], ["O", 0.743, 0.9831, 0.6477], ["H", 0.9769, 0.6588, 0.2744], ["H", 0.5772, 0.5115, 0.2259], ["H", 0.3123, 0.3105, 0.2379], ["H", 0.8339, 0.5643, 0.2717], ["H", 0.1227, 0.5311, 0.8866], ["H", 0.0468, 0.2067, 0.9135], ["H", 0.0698, 0.1472, 0.8648], ["H", 0.373, 0.3119, 0.8452]]}, "structure_after_r2scan": {"lattice_angstrom": [[12.271, 0.0, 0.0], [-6.135, 10.627, 0.0], [0.0, 0.0, 26.14]], "sites_fractional": [["Mo", 0.1819, 0.6088, 0.0705], ["Te", 0.8452, 0.2749, 0.0008], ["Te", 0.8448, 0.2748, 0.1406], ["Mo", 0.341, 0.9378, 0.0697], ["Te", 0.0116, 0.6075, 0.0025], ["Te", 0.0122, 0.6092, 0.1376], ["Mo", 0.1798, 0.107, 0.0695], ["Te", 0.8431, 0.7741, 0.9998], ["Te", 0.8425, 0.7735, 0.1394], ["Mo", 0.3421, 0.4375, 0.0704], ["Te", 0.008, 0.1057, 0.0039], ["Te", 0.0102, 0.106, 0.1381], ["Mo", 0.51, 0.7801, 0.0695], ["Te", 0.1782, 0.4402, 0.0021], ["Te", 0.179, 0.4414, 0.14], ["Mo", 0.5103, 0.2758, 0.07], ["Te", 0.1767, 0.9404, 0.0002], ["Te", 0.1767, 0.9408, 0.139], ["Mo", 0.6804, 0.6082, 0.0693], ["Te", 0.3446, 0.2742, 0.0002], ["Te", 0.3429, 0.2719, 0.1388], ["Mo", 0.8389, 0.9362, 0.0703], ["Te", 0.5093, 0.6092, 0.0027], ["Te", 0.5112, 0.6108, 0.1366], ["Mo", 0.681, 0.1098, 0.0708], ["Te", 0.3431, 0.7745, 0.9999], ["Te", 0.3447, 0.7758, 0.1397], ["Mo", 0.8434, 0.4379, 0.0706], ["Te", 0.5115, 0.1075, 0.0021], ["Te", 0.5097, 0.1071, 0.1381], ["Mo", 0.0094, 0.7772, 0.0697], ["Te", 0.6794, 0.44, 0.0014], ["Te", 0.678, 0.441, 0.1385], ["Mo", 0.0103, 0.2769, 0.0711], ["Te", 0.6777, 0.9445, 0.001], ["Te", 0.6766, 0.9414, 0.1398], ["O", 0.156, 0.6915, 0.4259], ["O", 0.5375, 0.2867, 0.7445], ["O", 0.9683, 0.3988, 0.6672], ["Ti", 0.3608, 0.4925, 0.7834], ["O", 0.4526, 0.5852, 0.8351], ["Ti", 0.8004, 0.4319, 0.4433], ["Al", 0.3821, 0.7243, 0.3475], ["Al", 0.6656, 0.7852, 0.3279], ["Ti", 0.7308, 0.5972, 0.6126], ["Ti", 0.2768, 0.2994, 0.4911], ["O", 0.173, 0.7342, 0.7859], ["O", 0.6433, 0.7026, 0.3906], ["O", 0.8028, 0.2944, 0.5623], ["Al", 0.6763, 0.549, 0.5058], ["O", 0.6224, 0.0339, 0.5184], ["O", 0.1831, 0.3101, 0.3692], ["O", 0.7558, 0.9609, 0.3451], ["O", 0.3038, 0.1623, 0.3424], ["O", 0.6454, 0.6843, 0.4998], ["Al", 0.0349, 0.2201, 0.5471], ["Al", 0.7602, 0.1822, 0.5126], ["Al", 0.2995, 0.7074, 0.4621], ["O", 0.9718, 0.2814, 0.8041], ["O", 0.3659, 0.5929, 0.7177], ["O", 0.8751, 0.6366, 0.2582], ["Al", 0.2643, 0.4852, 0.3872], ["O", 0.6524, 0.1334, 0.3491], ["Al", 0.6671, 0.2621, 0.7391], ["O", 0.3292, 0.5634, 0.324], ["Ti", 0.155, 0.7023, 0.6281], ["O", 0.0955, 0.8246, 0.5083], ["O", 0.9242, 0.4977, 0.4007], ["O", 0.8007, 0.4808, 0.6217], ["O", 0.6524, 0.3645, 0.3997], ["O", 0.7261, 0.2075, 0.7869], ["O", 0.2955, 0.2035, 0.7375], ["O", 0.3575, 0.2946, 0.6295], ["Ti", 0.6388, 0.4635, 0.7427], ["O", 0.0909, 0.7947, 0.6648], ["Ti", 0.5713, 0.9016, 0.4781], ["O", 0.2376, 0.0844, 0.8153], ["O", 0.4848, 0.1121, 0.8053], ["O", 0.9032, 0.8749, 0.4053], ["O", 0.5778, 0.6619, 0.2843], ["O", 0.949, 0.1118, 0.4125], ["O", 0.4456, 0.5394, 0.6348], ["O", 0.1947, 0.3715, 0.6663], ["Al", 0.6267, 0.984, 0.3549], ["O", 0.5353, 0.9678, 0.8437], ["O", 0.0756, 0.372, 0.5714], ["O", 0.7682, 0.4246, 0.7233], ["O", 0.0883, 0.2335, 0.8866], ["O", 0.647, 0.2947, 0.8741], ["Al", 0.3949, 0.187, 0.7873], ["O", 0.0018, 0.8793, 0.5962], ["Al", 0.1416, 0.5302, 0.5583], ["Al", 0.0512, 0.9228, 0.6609], ["Ti", 0.9122, 0.9768, 0.3545], ["O", 0.6301, 0.7962, 0.8909], ["O", 0.2368, 0.5933, 0.6148], ["O", 0.2754, 0.3353, 0.2679], ["Al", 0.047, 0.3348, 0.6379], ["O", 0.3304, 0.4492, 0.4419], ["Al", 0.8239, 0.3864, 0.6664], ["Al", 0.745, 0.8489, 0.6565], ["Al", 0.4601, 0.9639, 0.7805], ["O", 0.0378, 0.5848, 0.5825], ["O", 0.9813, 0.0649, 0.8086], ["O", 0.1096, 0.2799, 0.4826], ["O", 0.4812, 0.4532, 0.3508], ["O", 0.6186, 0.7641, 0.7029], ["Al", 0.9275, 0.0791, 0.6765], ["Al", 0.3886, 0.9463, 0.411], ["O", 0.2448, 0.3438, 0.8106], ["Al", 0.878, 0.024, 0.4701], ["O", 0.5996, 0.4986, 0.5717], ["O", 0.4609, 0.1152, 0.4135], ["O", 0.3473, 0.652, 0.4083], ["O", 0.718, 0.913, 0.456], ["O", 0.3014, 0.0478, 0.5527], ["O", 0.704, 0.2194, 0.6788], ["O", 0.2263, 0.713, 0.6959], ["O", 0.3351, 0.9518, 0.7398], ["Al", 0.1592, 0.7952, 0.3783], ["O", 0.4535, 0.7333, 0.4931], ["O", 0.8988, 0.9046, 0.4997], ["Al", 0.4353, 0.4239, 0.5846], ["Ti", 0.6396, 0.1567, 0.8455], ["Al", 0.3051, 0.5312, 0.6553], ["O", 0.495, 0.4446, 0.2371], ["Al", 0.5665, 0.6382, 0.8832], ["O", 0.7766, 0.6147, 0.4455], ["Al", 0.0585, 0.5322, 0.4421], ["O", 0.5363, 0.9429, 0.4134], ["O", 0.9431, 0.4717, 0.4927], ["Al", 0.0664, 0.2728, 0.4187], ["O", 0.5431, 0.4792, 0.4599], ["O", 0.8815, 0.1369, 0.5145], ["O", 0.0734, 0.1459, 0.7131], ["O", 0.0943, 0.4618, 0.8869], ["Ti", 0.2567, 0.9011, 0.5279], ["Ti", 0.448, 0.5117, 0.2928], ["O", 0.4305, 0.7957, 0.7754], ["O", 0.4467, 0.311, 0.8362], ["O", 0.4871, 0.4854, 0.7435], ["O", 0.706, 0.9178, 0.7936], ["O", 0.8299, 0.8222, 0.3117], ["Al", 0.3148, 0.1127, 0.4038], ["O", 0.3781, 0.4899, 0.5365], ["O", 0.8324, 0.644, 0.5492], ["Al", 0.8831, 0.7135, 0.3236], ["Ti", 0.2036, 0.2151, 0.321], ["O", 0.2377, 0.9469, 0.4075], ["O", 0.3571, 0.8741, 0.4757], ["O", 0.577, 0.9862, 0.7281], ["O", 0.5362, 0.8282, 0.3276], ["Al", 0.2737, 0.1621, 0.5817], ["O", 0.262, 0.8165, 0.585], ["Ti", 0.9549, 0.8156, 0.5369], ["Ti", 0.2307, 0.2269, 0.6795], ["O", 0.8461, 0.1164, 0.7258], ["O", 0.1016, 0.4318, 0.4087], ["O", 0.686, 0.5048, 0.8058], ["Ti", 0.8609, 0.1088, 0.7978], ["O", 0.7675, 0.0916, 0.8619], ["O", 0.7482, 0.5783, 0.3439], ["Ti", 0.2691, 0.6731, 0.7579], ["O", 0.9048, 0.9234, 0.6765], ["Ti", 0.8523, 0.4572, 0.5534], ["Al", 0.606, 0.4125, 0.8605], ["Ti", 0.7559, 0.7605, 0.4435], ["Ti", 0.1784, 0.8344, 0.7325], ["Al", 0.5331, 0.5966, 0.6919], ["O", 0.1888, 0.5789, 0.497], ["O", 0.7396, 0.2458, 0.452], ["Al", 0.6239, 0.2052, 0.4], ["Al", 0.5856, 0.8508, 0.7483], ["Al", 0.6519, 0.9248, 0.8562], ["O", 0.0922, 0.9325, 0.7337], ["O", 0.7212, 0.429, 0.5099], ["Ti", 0.4608, 0.5762, 0.481], ["O", 0.9808, 0.1749, 0.6215], ["O", 0.1573, 0.1841, 0.551], ["O", 0.2144, 0.5247, 0.7932], ["Ti", 0.1156, 0.3768, 0.834], ["O", 0.1814, 0.0771, 0.6422], ["O", 0.3865, 0.2918, 0.5387], ["O", 0.2669, 0.1862, 0.447], ["O", 0.6674, 0.5695, 0.6827], ["O", 0.0485, 0.079, 0.3147], ["Al", 0.7073, 0.08, 0.689], ["O", 0.0356, 0.763, 0.3393], ["O", 0.3194, 0.8285, 0.3568], ["Ti", 0.6242, 0.5056, 0.3895], ["Ti", 0.1229, 0.0749, 0.7721], ["O", 0.6018, 0.5248, 0.8995], ["O", 0.7255, 0.7399, 0.6115], ["O", 0.7439, 0.9895, 0.6489], ["H", 0.9524, 0.6501, 0.2425], ["H", 0.5806, 0.5039, 0.2277], ["H", 0.3158, 0.3186, 0.2393], ["H", 0.8191, 0.5468, 0.2617], ["H", 0.1398, 0.5518, 0.8913], ["H", 0.0268, 0.2148, 0.9135], ["H", 0.0568, 0.1552, 0.8666], ["H", 0.3756, 0.3139, 0.8507]]}, "definitions": "The barrier for holes is the channel's valence edge less the insulator's, and that for electrons is the insulator's conduction edge less the channel's. By our own rule, the glass's valence edge passes over one filled level for every 20 anions, which in oxides usually puts it 0.2 to 0.7 eV under the highest, and with nitrogen can put it further. Its conduction edge passes over up to as many empty levels that are spread over fewer than ten atoms.", "run_times": ["r²SCAN and HSE06 on the channel in our DFT code, 2 runs (3 to 12 atoms): 17 to 235 s each on 16 vCPUs (AMD EPYC, Intel Xeon).", "melt, quench and vibrations of the glass with PET-MAD, 6 runs (116 atoms): 2,642 to 3,675 s each on 4 vCPUs (AMD EPYC).", "r²SCAN relaxation of the glass in our DFT code, 6 runs (116 atoms): 158 to 396 s each on 16 vCPUs (AMD EPYC, Intel Xeon).", "levels of the glass in our DFT code, once with HSE06 and twice with dielectric-dependent PBE0, 6 runs (116 atoms): 231 to 496 s each on 16 vCPUs (AMD EPYC, Intel Xeon).", "melt and quench of the film with PET-MAD, 16 runs (166 atoms): 1,756 to 3,753 s each on 4 vCPUs (AMD EPYC, Intel Xeon).", "relaxation of the sheet on the film with PET-MAD and D3, 16 runs (202 atoms): 472 to 1,254 s each on 4 vCPUs (AMD EPYC).", "r²SCAN+rVV10 relaxation of the stack in our DFT code, 16 runs (202 atoms): 132 to 558 s each on 16 vCPUs (AMD EPYC, Intel Xeon)."]}